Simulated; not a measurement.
{"title": "PH₃(g) → PH₂* + H*, at two bonded surface atoms (bare Ga and bare Bi) on GaAs(110)", "sort": "dissociative adsorption", "process": "epitaxy on GaAs from the vapour, or its doping, pretreatment or contamination", "equation": "PH₃(g) → PH₂* + H*", "surface": "GaAs(110): unreconstructed, and the face of cleavage rather than the usual one of growth. It is clean. The site is two bonded surface atoms (Ga and Bi), which are bare. In the equation, * marks a group on the surface.", "molecules": ["phosphine"], "series": [{"series": "dissociative adsorption, as the site's atoms change (reaction: PH₃(g) → PH₂* + H*; crystal: GaAs; face: (110); cover of the other sites: none; site: two bonded surface atoms)", "what_changes": "the site's atoms", "here": "at two bonded surface atoms (bare Ga and bare Bi)"}, {"series": "dissociative adsorption, as the reaction changes (crystal: GaAs; face: (110); cover of the other sites: none; at two bonded surface atoms (bare Ga and bare Bi))", "what_changes": "the reaction", "here": "PH₃(g) → PH₂* + H*"}], "method": {"slab": "The slab has 5 atomic layers, and was built at the bulk's r²SCAN+rVV10 lattice constants. Its lowest layer is held, as is the underside's ending of H. The top's reconstruction and cover were chosen, and weren't tested against others. For this record DFT relaxed all but the 24 held atoms of the slab's 72 (BiGa₃₀As₂₉H₁₂), in a periodic cell of 11.98 by 11.30 Å at 90° (1.35 nm²) that is 25 Å high.", "dft": "Plane-wave PAW DFT in our DFT code, with a cutoff of 510 eV (around which the plane waves fade out), a 2×2 mesh of k-points shifted from Γ by 0.5 and 0.5 of a step, Gaussian smearing of 0.02 eV and a dipole correction. Each gas is one molecule in a box, at the same cutoff. Structures were converged on r²SCAN+rVV10's own forces, to 0.03 eV/Å unless a doubt says otherwise, by our optimiser, in which a learned potential only chooses the next point. Each energy is then a single point with a search for lower electronic states, magnetic ones included. The values in HSE06-D3(BJ), rev-vdW-DF2, RPBE and ωB97M-V are such single points on r²SCAN+rVV10's structures, and not those methods' own minima or saddles. RPBE has no dispersion term, so can put a state that dispersion binds, as it does a large adsorbed molecule, far too high.", "search": "Paths were searched with the potential PET-MAD (PET-MAD-S 1.6, learned from r²SCAN without spin), with D3(BJ) added. From 2 choices of reacting atoms it relaxed 102 poses with the bonds half made, tried to climb from 16 of them to saddles, and drove the bonds from 10 other starts, and found 12 paths, repeats included. The choices were of these sorts: PH₂ goes to the Ga atom and H to the Bi atom; PH₂ goes to the Bi atom and H to the Ga atom. 4 of the lowest paths were then tried in DFT. The record gives one that runs downhill from the gas if there is one, and otherwise the lowest, preferring those without side reactions. Each saddle has a negative curvature in DFT, and was followed down on both sides. A lower path, or another reaction altogether, may exist. Any barrier between the gas and the path's start wasn't searched for in DFT.", "zero_point_terms": "They are harmonic, from the vibrations of 10 atoms at and around the reacting bonds, with all the others held. Each is for r²SCAN+rVV10's own states, and needn't suit a method whose value is between others.", "warnings": "The optimiser's points go through the program's interface for dynamics, which can warn of a trajectory's energy whenever the search jumps to an unrelated structure. A real change of electronic state at a given structure shows against its single point, and is then listed as a doubt."}, "known_errors": ["This sort of step missed our check against measurements. Against 3 measured activation energies of hydrides' and HCl's sticking on Si(001) and Ge(001), with zero-point terms added and the lowest of our mechanisms for each, r²SCAN+rVV10 was off by 0.33 eV on average (98% of their mean size), and too low in each. On the same structures the error was 0.26 eV (77%) in HSE06-D3(BJ), 0.21 eV (62%) in rev-vdW-DF2, 0.19 eV (57%) in RPBE. An apparent activation energy of sticking is only a rough measure of the saddle's energy from the gas.", "In 94 random steps of this kind, a second search with two to four times the tries found a path more than 0.1 eV lower, or one with no barrier, in 6, where barriers averaged 1.0 eV. Six slower ones hadn't ended, and neither search can find a mechanism that wasn't among its routes.", "On our structures, mostly of non-metals, VASP's single points repeated 133 of r²SCAN+rVV10's barriers to 0.008 eV on average (1% of their mean size), and 159 reaction energies to 0.012 eV (1%). A finer k-mesh moved such values by under 0.01 eV on average (under 1%), and by 0.17 eV at most.", "Energies are electronic ones, extrapolated to no smearing, with no zero-point, thermal or entropy terms and no spin–orbit coupling. They hold for this slab and coverage, and the slab's size wasn't varied for this case."], "doubts": ["Some of these results are doubtful; see the notes after them."], "reacting_bonds": {"site_and_mechanism": "PH₂ goes to the Ga atom and H to the Bi atom", "bonds_to_form": ["P73–Ga5", "H74–Bi2"], "bonds_to_break": ["P73–H74"]}, "outcome": "One saddle was found on the path.", "values": [{"quantity": "barrier", "definition": "The energy of the saddle less that of the adsorbed complex. The path itself starts 0.51 eV above the latter, and no barrier between those two was calculated.", "eV": {"r²SCAN+rVV10": 1.62, "HSE06-D3(BJ)": 1.68, "rev-vdW-DF2": 1.49, "RPBE": 1.49, "ωB97M-V": 1.9}, "agreement": "The slab's 4 methods with dispersion span 0.41 eV, or 25% of r²SCAN+rVV10's value.", "zero_point_term_to_add_eV": {"r²SCAN+rVV10": -0.14}}, {"quantity": "saddle's energy from the gas", "definition": "The energy of the saddle less that of the reactants apart. It's negative where the saddle lies below the gas's level.", "eV": {"r²SCAN+rVV10": 0.82, "HSE06-D3(BJ)": 0.74, "rev-vdW-DF2": 0.86, "RPBE": 1.35, "ωB97M-V": 1.13}, "agreement": "The slab's 4 methods with dispersion agree on the sign, and span 0.39 eV, or 48% of r²SCAN+rVV10's value. RPBE, without dispersion, has the same sign as r²SCAN+rVV10.", "zero_point_term_to_add_eV": {"r²SCAN+rVV10": -0.06}}, {"quantity": "reverse barrier", "definition": "The energy of the saddle less that of the path's end.", "eV": {"r²SCAN+rVV10": 0.73, "HSE06-D3(BJ)": 0.74, "rev-vdW-DF2": 0.67, "RPBE": 0.67, "ωB97M-V": 0.99}, "agreement": "The slab's 4 methods with dispersion span 0.32 eV, or 44% of r²SCAN+rVV10's value.", "zero_point_term_to_add_eV": {"r²SCAN+rVV10": -0.06}}, {"quantity": "adsorption energy", "definition": "The energy of the adsorbed complex less that of the reactants apart. It's negative where the gas binds, before it reacts. Only places near the reacting sites were searched.", "eV": {"r²SCAN+rVV10": -0.81, "HSE06-D3(BJ)": -0.95, "rev-vdW-DF2": -0.63, "RPBE": -0.14, "ωB97M-V": -0.77}, "agreement": "The slab's 4 methods with dispersion agree on the sign, and span 0.32 eV, or 40% of r²SCAN+rVV10's value. RPBE, without dispersion, has the same sign as r²SCAN+rVV10.", "zero_point_term_to_add_eV": {"r²SCAN+rVV10": 0.08}}, {"quantity": "reaction energy", "definition": "The energy of the path's end less that of the reactants apart. It's negative where the step releases energy. The product is the minimum in which this path ends, and may not be the lowest.", "eV": {"r²SCAN+rVV10": 0.09, "HSE06-D3(BJ)": 0.0, "rev-vdW-DF2": 0.19, "RPBE": 0.67, "ωB97M-V": 0.14}, "agreement": "The slab's 4 methods with dispersion span 0.19 eV. RPBE, without dispersion, has the same sign as r²SCAN+rVV10.", "zero_point_term_to_add_eV": {"r²SCAN+rVV10": 0.0}}], "rate_constants": {"about": "log₁₀ of rates in s⁻¹ over one saddle at one site, by harmonic transition-state theory. Each takes its method's energies, and r²SCAN+rVV10's quantum vibrations of the atoms that the zero-point terms cover, with those under 50 cm⁻¹ raised to that. The spread is that of the methods with dispersion. It isn't the whole error, since tunnelling, other paths, anharmonic motion and the other atoms' entropy are left out. None is given where a barrier is too low for the theory, or from a molecule that the method binds by under 3kT. They haven't been checked against measurements, and aren't rates of growth or etching.", "tables": [{"of": "From the gas over the saddle. It's for a free site and an ideal gas at 1 Torr, and holds while adsorbed molecules mostly desorb again. None is given where they would mostly fill the site.", "rates": [{"celsius": 400, "log10_per_second": {"r²SCAN+rVV10": -3.1, "HSE06-D3(BJ)": -2.5, "rev-vdW-DF2": -3.4, "RPBE": -7.1, "ωB97M-V": -5.5}, "spread_in_decades": 3.0}, {"celsius": 550, "log10_per_second": {"r²SCAN+rVV10": -2.0, "HSE06-D3(BJ)": -1.5, "rev-vdW-DF2": -2.2, "RPBE": -5.2, "ωB97M-V": -3.9}, "spread_in_decades": 2.4}, {"celsius": 700, "log10_per_second": {"r²SCAN+rVV10": -1.1, "HSE06-D3(BJ)": -0.7, "rev-vdW-DF2": -1.3, "RPBE": -3.9, "ωB97M-V": -2.8}, "spread_in_decades": 2.1}]}, {"of": "From the adsorbed complex over the saddle. The molecule can desorb instead, so this doesn't rank gases by how readily they react.", "rates": [{"celsius": 400, "log10_per_second": {"r²SCAN+rVV10": 1.9, "HSE06-D3(BJ)": 1.4, "rev-vdW-DF2": 2.9, "RPBE": null, "ωB97M-V": -0.2}, "spread_in_decades": 3.1}, {"celsius": 550, "log10_per_second": {"r²SCAN+rVV10": 3.9, "HSE06-D3(BJ)": 3.6, "rev-vdW-DF2": 4.8, "RPBE": null, "ωB97M-V": 2.2}, "spread_in_decades": 2.6}, {"celsius": 700, "log10_per_second": {"r²SCAN+rVV10": 5.4, "HSE06-D3(BJ)": 5.1, "rev-vdW-DF2": 6.1, "RPBE": null, "ωB97M-V": 3.9}, "spread_in_decades": 2.2}]}, {"of": "Backwards from the path's end over the saddle.", "rates": [{"celsius": 400, "log10_per_second": {"r²SCAN+rVV10": 7.7, "HSE06-D3(BJ)": 7.6, "rev-vdW-DF2": 8.2, "RPBE": 8.1, "ωB97M-V": 5.7}, "spread_in_decades": 2.5}, {"celsius": 550, "log10_per_second": {"r²SCAN+rVV10": 8.7, "HSE06-D3(BJ)": 8.6, "rev-vdW-DF2": 9.0, "RPBE": 9.0, "ωB97M-V": 7.0}, "spread_in_decades": 2.0}, {"celsius": 700, "log10_per_second": {"r²SCAN+rVV10": 9.3, "HSE06-D3(BJ)": 9.3, "rev-vdW-DF2": 9.6, "RPBE": 9.6, "ωB97M-V": 7.9}, "spread_in_decades": 1.7}]}]}, "states": {"about": "All of these are r²SCAN+rVV10's, unless a key names another method. An atom's number is its place in the cell, and a bonded neighbour is any atom within about 1.3 times the sum of the covalent radii, which at a saddle can be a mere contact. Energies count from the surface before the step, with any arriving gas far away. An imaginary wavenumber is from DFT's curvature along a direction that the optimiser's model gave, so its size is a lower limit. Stiff vibrations are the harmonic ones above 1300 cm⁻¹, of the atoms around the reacting bonds alone. A slab's gap and edges are those of the whole thin slab at its k-points, surface states and underside included, so they aren't the material's own. Those points omit Γ, so they can overstate even the slab's gap, and serve only to compare states. Where a molecule has no bound empty level, its LUMO is a state of its box. The dipole is the whole cell's, and is positive where its positive end is on top.", "in_order": [{"state": "the surface before the step", "is": "a minimum", "bonded_neighbours_Å": {"Bi2": "Ga5 2.66, Ga4 2.67, Ga14 2.76", "Ga5": "As3 2.40, As17 2.41, Bi2 2.66"}, "bader_charges_e": {"Bi2": -0.17, "Ga5": 0.53}, "gap_eV": {"r²SCAN+rVV10": 1.73, "HSE06-D3(BJ)": 2.11}, "band_edges_from_the_vacuum_eV": {"r²SCAN+rVV10": {"highest_filled": -5.38, "lowest_empty": -3.65}, "HSE06-D3(BJ)": {"highest_filled": -5.55, "lowest_empty": -3.44}}, "dipole_e_Å": -0.05}, {"state": "the arriving gas", "is": "a molecule of PH₃", "lengths_Å": {"P73–H74": 1.42}, "stiff_vibrations_per_cm": [2395, 2403, 2405], "bonded_neighbours_Å": {"P73": "H74 1.42, H75 1.42, H76 1.42", "H74": "P73 1.42"}, "bader_charges_e": {"P73": 1.52, "H74": -0.51}, "homo_lumo_gap_eV": {"r²SCAN+rVV10": 6.77, "HSE06-D3(BJ)": 6.92}}, {"state": "the adsorbed complex", "is": "a minimum off the path, the lowest that was found with the gas whole, which may lie at another site", "energy_eV": -0.81, "lengths_Å": {"P73–H74": 1.41, "P73–Ga5": 2.48, "P73–As3": 3.63}, "stiff_vibrations_per_cm": [2426, 2444, 2459], "bonded_neighbours_Å": {"As3": "Ga6 2.39, Ga5 2.43, Ga15 2.45", "Ga5": "As17 2.43, As3 2.43, P73 2.48, Bi2 2.70", "P73": "H76 1.41, H75 1.41, H74 1.41, Ga5 2.48", "H74": "P73 1.41"}, "bader_charges_e": {"As3": -0.68, "Ga5": 0.59, "P73": 1.6, "H74": -0.5, "sum over the atoms from the gas": 0.12}, "gap_eV": {"r²SCAN+rVV10": 1.77, "HSE06-D3(BJ)": 2.15}, "dipole_e_Å": 0.33}, {"state": "the path's start", "is": "a minimum", "energy_eV": -0.3, "lengths_Å": {"P73–Ga5": 3.44, "H74–Bi2": 3.86, "P73–H74": 1.43}}, {"state": "the saddle", "is": "a saddle", "energy_eV": 0.82, "lengths_Å": {"P73–Ga5": 2.56, "H74–Bi2": 2.14, "P73–H74": 1.86}, "angles_deg": {"H74–P73–Ga5": 43, "P73–H74–Bi2": 156}, "imaginary_wavenumber_per_cm": 768, "stiff_vibrations_per_cm": [2284, 2376], "bonded_neighbours_Å": {"Bi2": "H74 2.14, Ga4 2.67, Ga14 2.74, Ga5 2.96", "Ga5": "H74 1.73, As3 2.39, As17 2.41, P73 2.56, Bi2 2.96", "P73": "H75 1.42, H76 1.43, Ga5 2.56", "H74": "Ga5 1.73, Bi2 2.14"}, "bader_charges_e": {"Bi2": -0.08, "Ga5": 0.69, "P73": 0.82, "H74": -0.19, "sum over the atoms from the gas": -0.33}, "gap_eV": {"r²SCAN+rVV10": 1.77, "HSE06-D3(BJ)": 2.15}, "dipole_e_Å": -0.07}, {"state": "the path's end", "is": "a minimum", "energy_eV": 0.09, "lengths_Å": {"P73–Ga5": 2.34, "H74–Bi2": 1.85, "P73–H74": 3.12}, "stiff_vibrations_per_cm": [1701, 2325, 2370], "bonded_neighbours_Å": {"Bi2": "H74 1.85, Ga4 2.68, Ga14 2.76, Ga5 3.36", "Ga5": "H74 1.78, P73 2.34, As3 2.41, As17 2.44, Bi2 3.36", "P73": "H76 1.42, H75 1.43, Ga5 2.34", "H74": "Ga5 1.78, Bi2 1.85"}, "bader_charges_e": {"Bi2": 0.19, "Ga5": 0.79, "P73": 0.74, "H74": -0.36, "sum over the atoms from the gas": -0.63}, "gap_eV": {"r²SCAN+rVV10": 1.76, "HSE06-D3(BJ)": 2.15}, "dipole_e_Å": -0.07, "other_bonds_since_the_reactants": "Ga5–H74 formed, and Bi2–Ga5 parted"}]}, "structures": {"about": "Positions in Å of the reacting groups and the atoms that hold them, with the vacuum along +z. The slab is periodic in its plane, so two bonded atoms may be printed a cell apart. The minima and saddles are r²SCAN+rVV10's.", "the path's start": "Bi2 3.99 1.07 15.86; As3 8.04 1.14 15.49; Ga4 1.91 2.41 14.89; Ga5 6.09 2.45 14.96; Ga14 3.99 -0.06 13.35; As17 6.00 4.17 13.26; P73 6.48 4.39 17.78; H74 5.90 4.37 16.48; H75 5.94 3.12 18.13; H76 7.71 3.84 17.35", "the saddle": "Bi2 3.97 0.99 15.83; As3 8.02 1.09 15.51; Ga4 1.88 2.37 14.91; Ga5 6.28 2.70 15.16; Ga14 4.01 -0.05 13.29; As17 5.98 4.16 13.26; P73 5.94 4.03 17.32; H74 4.97 2.83 16.28; H75 6.72 3.00 17.91; H76 7.05 4.80 16.88", "the path's end": "Bi2 3.88 1.01 15.84; As3 7.97 1.11 15.49; Ga4 1.79 2.38 14.88; Ga5 6.53 3.03 15.36; Ga14 3.98 -0.08 13.30; As17 6.04 4.18 13.26; P73 6.38 4.28 17.34; H74 4.83 2.51 15.29; H75 6.03 3.09 18.05; H76 7.77 4.09 17.61"}, "notes_on_the_results": {"doubts": ["The path's start lies 0.51 eV above the adsorbed complex. No path up to it was converged, so a higher saddle may lie there. Or a much easier way may start from that complex."]}, "run_times": ["relaxations with the learned potential PET-MAD and D3(BJ) (72 atoms): 23 s on 8 vCPUs (AMD EPYC).", "search for the step's paths with the learned potential PET-MAD and D3(BJ) (76 atoms): 771 s on 16 vCPUs (Intel Xeon).", "r²SCAN+rVV10 relaxation in our DFT code, with the learned potential PET-MAD choosing the steps, 3 runs (72 to 76 atoms): 71 to 128 s each on 16 vCPUs (AMD EPYC, Intel Xeon).", "r²SCAN+rVV10 single point in our DFT code, with a search for lower electronic states, 6 runs (72 to 76 atoms): 115 to 279 s each on 16 vCPUs (AMD EPYC, AMD EPYC 9755, Intel Xeon).", "r²SCAN+rVV10 relaxation of a molecule in our DFT code, with the learned potential PET-MAD choosing the steps, 2 runs (4 atoms): 12 to 22 s each on 8 vCPUs (AMD EPYC).", "r²SCAN+rVV10 single point of a molecule in our DFT code, with a search for lower electronic states (4 atoms): 16 s on 8 vCPUs (AMD EPYC).", "r²SCAN+rVV10 search for saddles and their ends in our DFT code, with the learned potential PET-MAD choosing the steps (76 atoms): 2,147 s on 16 vCPUs (Intel Xeon).", "rev-vdW-DF2 single point of a molecule in our DFT code, with a search for lower electronic states (4 atoms): 9 s on 8 vCPUs (AMD EPYC).", "RPBE single point of a molecule in our DFT code, with a search for lower electronic states (4 atoms): 6 s on 8 vCPUs (AMD EPYC).", "HSE06-D3(BJ) single point of a molecule in our DFT code, with a search for lower electronic states (4 atoms): 10 s on 8 vCPUs (AMD EPYC).", "ωB97M-V single point of a molecule in our DFT code, with a search for lower electronic states (4 atoms): 29 s on 8 vCPUs (AMD EPYC).", "rev-vdW-DF2 single point in our DFT code, with a search for lower electronic states (72 atoms): 178 s on 16 vCPUs (Intel Xeon).", "RPBE single point in our DFT code, with a search for lower electronic states (72 atoms): 244 s on 16 vCPUs (Intel Xeon).", "HSE06-D3(BJ) single point in our DFT code, with a search for lower electronic states (72 atoms): 21 s on one H100.", "ωB97M-V single point in our DFT code, with a search for lower electronic states (72 atoms): 52 s on one H100.", "rev-vdW-DF2 single points on 3 structures in our DFT code, with a search for lower electronic states (76 atoms): 303 s on 16 vCPUs (AMD EPYC).", "RPBE single points on 3 structures in our DFT code, with a search for lower electronic states (76 atoms): 162 s on 16 vCPUs (AMD EPYC).", "HSE06-D3(BJ) single points on 3 structures in our DFT code, with a search for lower electronic states (76 atoms): 73 s on one H100.", "ωB97M-V single points on 3 structures in our DFT code, with a search for lower electronic states (76 atoms): 163 s on one H100.", "r²SCAN+rVV10 force constants by finite differences in our DFT code, 4 runs (72 to 76 atoms): 911 to 1,731 s each on 16 vCPUs (AMD EPYC, Intel Xeon).", "r²SCAN+rVV10 force constants by finite differences in our DFT code (4 atoms): 36 s on 8 vCPUs (AMD EPYC)."]}